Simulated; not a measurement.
{"formula": "KBPO4F", "space_group": "Cc", "property": "large polarons", "method": {"name": "r²SCAN, by Fröhlich's model and Feynman's solution of it, from the band masses, the Born charges and the vibrations at Γ", "program": "our DFT code", "known_error": "In our tests on six simple semiconductors and halides, the electrons' coupling lay within 20% of the value that follows from measurements in five (listed by Devreese, arXiv:cond-mat/0004497) and was half of it in CuCl (whose measured phonon we took from memory), and holes, edges of d or f bands and compounds of Pb, Bi or Po weren't tested."}, "notes": ["Masses are in electron masses, at the polar phonons' energy from each band edge, and α is the Fröhlich coupling. The model leaves out short-range forces, which can trap a carrier whatever its α.", "Here k is in the reciprocal vectors of the cell that is given.", "The remaining notes are on the crystal's structure and ground state.", "The gap in r²SCAN is typically 20 to 30% too narrow, by our tests."], "caution": "Some of these results are doubtful; see the notes after them.", "structure": {"cell": {"a": 4.303, "b": 7.906, "c": 12.104, "beta": 90.33}, "sites": [["K", "4a", 0, 0.1511, 0], ["B", "4a", 0.096, 0.1602, 0.6992], ["P", "4a", 0.089, 0.4832, 0.7798], ["O", "4a", 0.2401, 0.3203, 0.7312], ["O", "4a", 0.3383, 0.0315, 0.6915], ["O", "4a", 0.3538, 0.3824, 0.2774], ["O", "4a", 0.4724, 0.0308, 0.3946], ["F", "4a", 0.4706, 0.3261, 0.0907]], "relaxed_in": "r²SCAN", "starting_structure": "a calculated one from the Materials Cloud three-dimensional crystals database, as copied in the data set Massive Atomic Diversity"}, "values": {"electron_frohlich_coupling": 3.19, "electron_polaron_binding_meV": 198, "electron_polaron_mass_m_e": 1.1, "hole_frohlich_coupling": null, "hole_polaron_binding_meV": null, "hole_polaron_mass_m_e": null, "mean_longitudinal_polar_phonon_meV": 59}, "ground_state": {"method": "r²SCAN", "program": "our DFT code", "energy_above_hull_meV_per_atom": 0, "magnetic_order": "none"}, "notes_on_the_results": {"notes": ["ε∞ is 2.24 and ε₀ is 5.17, and 1/ε∞ − 1/ε₀, as a mean over directions, is 0.252. The longitudinal polar modes that screen most lie between 16 and 156 meV. One mean stands for them only roughly.", "Electrons, at Γ: the conductivity mass is 0.56, and α uses ⟨√m⟩² = 0.56. Summed over the polar modes, α is 3.19, and with a mean phonon of 59 meV the length √(ħ/2mω) is 10.7 Å. The polaron is bound by 198 meV, and its mass is 1.1.", "Holes, at the zone-boundary point k = (0.5, 0.5, −0.5): the conductivity mass is 18, and α uses ⟨√m⟩² = 28. Summed over the polar modes, α is 22.68, and with a mean phonon of 57 meV the length √(ħ/2mω) is 1.5 Å. The polaron is bound by 3290 meV, and its mass is 240000. With the band's anisotropy, the coupling is taken to add to the polaron's mass as α = 28.98 would in a round band. By direction and band, the masses run from about 8.6 to 310 or more, so one mass stands for them only roughly. The polaron's binding and mass are unsure, since so strongly coupled a carrier may well trap itself and hop, which a large polaron's model doesn't describe. None of these numbers for the holes counts as a value, since in r²SCAN another valley at Γ, or a flat stretch of the band, lies within 0.05 eV of their edge, and the model leaves that out.", "The remaining notes are on the crystal's structure and ground state.", "An estimate puts this formula's other structure higher. It rests on a stored DFT result in VASP's r²SCAN, shifted by a fit to the scale of our DFT code's r²SCAN. Only the shift depends on a structure that a learned potential relaxed."]}, "run_times": {"this_property": ["Our DFT code, r²SCAN DFPT Γ-point phonons, permittivity and Born charges with their ground state (16 atoms, 48 k-points, further k-points of its own for the field's response): 31 s on 16 vCPUs (AMD EPYC).", "Our DFT code, r²SCAN single point with band energies, 2 runs (16 atoms, 48 k-points): 11 s (bands at 105 k-points) and 14 s (bands at 189 k-points) on 16 vCPUs (AMD EPYC).", "Our DFT code, r²SCAN single point with band energies, 2 runs (16 atoms, 48 k-points, bands at 5 k-points): 13 to 14 s each on 4 vCPUs (AMD EPYC).", "Together these used 17 vCPU-minutes."]}}